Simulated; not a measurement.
{"formula": "GdNpSe4", "space_group": "Imm2", "property": "Mössbauer parameters", "of": {"nucleus": "237Np"}, "method": {"name": "r²SCAN+rVV10", "program": "dft", "known_error": "In our tests its isomer shifts missed 6 measured ones by 6 mm/s on average, of a range of 92."}, "notes": ["The parameters are for atoms at rest. They are calculated with harder PAW data than usual. Velocities are for the γ ray of 59.54 keV. The coupling is eQVzz, for the ground level's tabulated quadrupole moment Q of +3886 mb (Stone, IAEA, INDC(NDS)-0833, 2021).", "The isomer shift is against NpAl₂, from the density at the nucleus by a straight line that is fitted to the measured shifts of 6 sites. So few sites, of which only one is in a metal, make the known error itself unsure. The one of Np(VI) was missed by 16 mm/s when it was left out of the fit. We haven't compared this nucleus's calculated couplings with measured ones.", "Spin–orbit coupling is left out, which can move the gradients at and beside Gd and Np. In our tests it moved some heavy elements' by next to nothing, and Bi's in Bi₂Se₃ by over half.", "The gradients are those of the magnetic state, whose order, uneven filling of the orbitals or slight distortion can give a site a gradient or an asymmetry that the structure's symmetry forbids.", "The remaining notes are on the crystal's structure and ground state.", "A partly filled 5f shell has several states in r²SCAN, and a calculation can end in one that is up to 0.1 eV per atom above the lowest, with another gap and another ranking of the magnetic orders.", "The ground state's moments on neptunium are the spins alone, without the orbital moments that spin–orbit coupling brings. The real moments on neptunium, and their order, may be quite different, or they may vanish.", "r²SCAN puts the filled 5f levels of neptunium too high and the empty ones too low, which can close a gap.", "r²SCAN+rVV10 can give a metal moments that are too large, or that the real one lacks, and can choose the wrong order."], "caution": "The crystal's structure or ground state is in some doubt; see the notes after the results.", "values": {"sites": {"Np": {"isomer_shift_mm_per_s": 11, "quadrupole_coupling_mm_per_s": null}}}, "structure": {"cell": {"a": 4.055, "b": 5.525, "c": 13.352}, "sites": [["Gd", "2a", 0, 0, 0], ["Np", "2a", 0, 0, 0.2846], ["Se", "2b", 0, 0.5, 0.3503], ["Se", "2b", 0, 0.5, 0.9349], ["Se", "4d", 0, 0.2525, 0.645]], "relaxed_in": "r²SCAN+rVV10", "starting_structure": "a calculated one, made by putting other elements into a structure from the Materials Project or the Crystallography Open Database and relaxing it with the learned potential PET-OMat"}, "ground_state": {"method": "r²SCAN+rVV10", "program": "dft", "energy_above_hull_meV_per_atom": 33, "magnetic_order": "antiferromagnetic"}, "notes_on_the_results": {"notes": ["At Np the calculation gives a quadrupole coupling eQVzz of −25.09 mm/s, from Vzz = −12.8 at 87° to its shortest bond (to Se) and η = 0.84, with Vzz in 10²¹ V/m².", "No quadrupole coupling is given as a value, since the f shell may be partly filled, and this calculation can't be relied on for which of its orbitals are filled.", "No hyperfine field is given, since at Np it usually comes mostly from the 5f electrons' orbital moment, which needs spin–orbit coupling.", "The remaining notes are on the crystal's structure and ground state.", "In its magnetic order, a distortion strains the crystal by up to 0.4% and shifts atoms by up to 0.02 Å, which is averaged out in the structure that is given."]}, "run_times": {"this_property": ["r²SCAN+rVV10 single point with electric field gradients, 2 runs (12 atoms, spin-polarised, 800 eV cutoff): 11 min (288 k-points) and 57 min (720 k-points) on 16 vCPUs (Intel Xeon)."]}}